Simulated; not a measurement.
{"material": "amorphous Al₂₉Hf₂₈Y₂₂Zr₂₁ oxide", "nominal_atomic_percent": {"Al": 10.56, "Hf": 10.2, "O": 63.57, "Y": 8.01, "Zr": 7.65}, "how_its_cells_were_made": "The learned potential PET-MAD-S 1.6 cooled 6 melts of about 98 atoms (starting temperature 4100 to 4500 K) at 90 to 99 K/ps, with its pressure corrected to DFT's, to 45% of their starting temperature, and then to 300 K in a few ps. VASP, in r²SCAN+rVV10 without spin, then relaxed each glass's atoms and volume at 0 K. Springs kept the hot anions from pairing. So fast a quench leaves more disorder than a real glass has, and the composition may really crystallise or unmix.", "cell": "Number 6 of 6. One cell's values scatter about the glass's.", "atoms_in_the_cell": {"Al": 11, "Hf": 10, "O": 64, "Y": 9, "Zr": 7}, "structure": {"method": "A learned potential's quench, last relaxed in r²SCAN+rVV10 by our DFT code.", "cubic_cell_side_angstrom": 10.891, "positions_angstrom": {"Al": [[6.16, 9.03, 0.2], [1.39, 9.95, 4.67], [8.02, 9.0, 2.65], [0.23, 0.73, 1.2], [3.69, 2.66, 6.63], [0.48, 4.87, 2.08], [4.02, 8.51, 5.47], [5.7, 2.77, 10.01], [9.51, 6.22, 3.29], [10.66, 1.3, 6.89], [6.21, 4.82, 7.63]], "Hf": [[1.25, 9.44, 7.63], [0.81, 7.08, 5.01], [7.78, 1.4, 8.1], [7.58, 4.09, 2.55], [6.47, 3.31, 5.35], [0.48, 7.97, 1.49], [2.86, 4.72, 0.33], [4.77, 10.79, 8.08], [7.98, 1.19, 0.46], [9.25, 9.29, 10.3]], "O": [[1.66, 3.79, 2.78], [4.11, 1.61, 2.67], [5.88, 4.37, 9.31], [8.63, 5.53, 9.51], [7.78, 2.62, 9.94], [5.44, 9.38, 9.47], [10.0, 1.78, 0.33], [10.85, 5.02, 7.9], [5.96, 1.45, 0.35], [6.28, 1.44, 4.78], [3.33, 5.77, 9.68], [5.78, 4.3, 3.73], [5.77, 1.71, 8.52], [7.02, 5.36, 6.07], [10.57, 9.94, 0.98], [4.88, 8.88, 6.9], [4.46, 6.98, 4.58], [7.68, 9.93, 1.08], [8.38, 0.11, 9.61], [1.64, 7.42, 8.38], [10.25, 7.58, 10.77], [0.28, 10.57, 5.91], [4.82, 9.89, 1.12], [6.82, 10.53, 7.45], [7.95, 2.1, 2.27], [9.81, 2.46, 8.04], [2.62, 3.08, 7.89], [3.16, 2.86, 4.95], [8.68, 8.5, 8.14], [3.73, 0.8, 9.64], [2.28, 8.75, 5.72], [6.51, 8.13, 2.97], [6.82, 4.7, 0.89], [7.82, 5.89, 3.46], [0.51, 6.37, 3.02], [9.99, 5.94, 5.02], [4.33, 9.59, 4.11], [2.28, 0.44, 4.21], [9.35, 7.81, 2.5], [8.52, 10.05, 3.96], [2.38, 8.27, 0.92], [9.64, 4.66, 2.23], [8.96, 0.81, 6.4], [3.59, 5.71, 1.99], [6.08, 6.53, 8.28], [10.74, 8.05, 6.48], [1.04, 0.76, 8.04], [0.91, 8.72, 3.56], [1.88, 0.98, 0.6], [10.78, 9.44, 9.01], [7.43, 3.31, 7.2], [7.49, 8.07, 10.25], [2.14, 5.74, 5.6], [2.99, 9.69, 8.44], [8.32, 3.38, 4.56], [0.04, 2.51, 5.51], [10.87, 1.22, 2.92], [7.3, 8.1, 5.9], [1.03, 5.67, 0.66], [3.99, 3.04, 10.85], [4.04, 0.94, 6.45], [4.89, 3.98, 6.61], [1.3, 3.55, 10.19], [5.28, 7.41, 0.34]], "Y": [[2.11, 5.26, 7.86], [9.88, 3.68, 9.84], [9.42, 4.22, 6.37], [8.89, 1.26, 4.08], [10.27, 7.01, 8.62], [3.58, 4.86, 3.96], [3.38, 8.01, 9.83], [9.0, 9.47, 6.1], [4.29, 7.95, 2.26]], "Zr": [[6.69, 8.44, 8.0], [6.55, 6.82, 4.66], [4.05, 0.86, 0.84], [2.02, 1.82, 9.46], [4.43, 0.67, 4.35], [6.81, 6.0, 10.28], [1.37, 2.22, 4.03]]}}, "density": {"method": "The volume that VASP's r²SCAN+rVV10 gave after the learned potential's quench.", "known_error": "It was 4% from the measured density (root mean square) in 45 oxide glasses and dense films.", "g_per_cm3": 5.84}, "thermal_conductivity": {"method": "Calculated by the harmonic theory of Allen and Feldman, in r²SCAN+rVV10 without spin, by our plane-wave PAW DFT code. That relaxed the cell's atoms again at its volume, to 0.003 eV/Å, and found its force constants by perturbation theory, at 500 eV and Γ. They were interpolated to 4×4×4 wavevectors, with the long-ranged forces of the Born charges. A mode's diffusivity sums its couplings to the others by the heat flux, and we gave that sum's delta function a Gaussian's standard deviation of 1.2 meV, which is four spacings of the lower half of the modes. The modes have Bose–Einstein statistics, and the structure is frozen at every temperature. Anharmonicity, the long free paths of sound waves, any electrons' heat and a film's interfaces are left out.", "known_error": "It usually reads low, and it failed its check on films. For about 55 bulk oxide glasses at room temperature, it gave a median 0.8 of the measured value, and 0.65 to 1.1 for eight in ten. About a quarter of those were measured as diffusivities, which we multiplied by our own heat capacities. For 19 oxide and nitride films the median was 0.8 too, but that range was 0.5 to 1.6, and it predicted the changes between one laboratory's films no better than assuming none. In–Zn and In–Ga–Zn oxides read 0.45 to 0.75, and no oxide of Hf or Zr could be checked. Other temperatures are nearly unchecked, and the cold values can be much lower still, as Si₃N₄'s was at 100 K.", "at_300_k_w_per_m_k": 0.859, "along_x_y_and_z_at_300_k_w_per_m_k": [0.864, 0.844, 0.87], "by_temperature_w_per_m_k": {"100 K": 0.406, "150 K": 0.575, "200 K": 0.701, "250 K": 0.793, "300 K": 0.859, "400 K": 0.944, "500 K": 0.992, "600 K": 1.02}}, "dielectric_response": {"method": "Perturbation theory in r²SCAN+rVV10 by our DFT code, on a shifted 2×2×2 mesh, with the ions' part from the harmonic modes at Γ. One soft mode can dominate that part in a cell.", "known_error": "These weren't themselves checked against measurements. In 356 oxide cells both constants were a median 2% above those of a method in VASP, whose static constant erred by about 25% against measured oxides. That one was 1.6 to 1.8 times too high for five of nine films with much La or Zr, and only 0.4 to 0.6 of the four highest measured constants, those of Nb₂O₅, SrTa₂O₆, LaLuO₃ and a bismuth borate.", "electronic_dielectric_constant": 3.81, "static_dielectric_constant": 14.6, "mean_born_charges_e": {"Al": 2.87, "Hf": 4.79, "O": -2.31, "Y": 3.81, "Zr": 4.88}}, "run_times": ["r²SCAN+rVV10 relaxation, perturbation theory with a field and Allen–Feldman sums in our DFT code (101 atoms): 642 s on 16 vCPUs (AMD EPYC)."]}